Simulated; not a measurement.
{"formula": "Nb15Ru", "space_group": "Pm-3m", "property": "electron–phonon coupling and superconductivity", "method": {"name": "Harmonic phonons and their coupling to the electrons by linear response in r²SCAN, without spin–orbit coupling, and then the isotropic Eliashberg equations, with an assumed μ* of 0.13, the conventional value (arXiv:cond-mat/9604124), which we take at the phonons' root mean square energy", "program": "dft", "known_error": "In our tests on 39 superconductors it gave 0.3 to 5.5 times the measured transition temperature, and typically 1.3 times, on 20 its λ was typically 1.5 times the value inferred from experiment, and a few metals that hardly superconduct, or don't, got transitions of up to 12 K."}, "notes": ["The mesh of phonons stands for a supercell 13 Å wide. The electrons' smearing of 0.4 eV, with which the phonons were calculated, can hide a weak charge-density wave. For the sums over the Fermi surface, the phonons and their coupling were interpolated onto a much denser mesh.", "Our own script gets the gap at 0 K, which is Δ and not 2Δ, from the isotropic transition by Mitrović's fit, the coherence length from that gap, and the penetration depth from λ and the plasma energy, as means over directions for a crystal without defects."], "structure": {"cell": {"a": 6.563}, "sites": [["Nb", "1a", 0, 0, 0], ["Nb", "3c", 0, 0.5, 0.5], ["Nb", "3d", 0.5, 0, 0], ["Nb", "8g", 0.2534, 0.2534, 0.2534], ["Ru", "1b", 0.5, 0.5, 0.5]], "relaxed_in": "r²SCAN", "starting_structure": "a guess, made by putting other elements into another crystal's structure, and relaxing or resizing it with learned potentials"}, "values": {"electron_phonon_coupling_lambda": 1.03, "lambda_by_the_element_that_moves": {"Nb": 0.97, "Ru": 0.06}, "three_lowest_branches_share_of_lambda_percent": 17, "most_strongly_coupled_share_of_the_zone_that_gives_half_of_lambda_percent": 46, "superconducting_temperature_K": 11, "superconducting_temperature_at_other_mu_star_K": {"0.10": 13, "0.16": 8.7}, "superconducting_temperature_anisotropic_K": 10, "superconducting_temperature_by_mcmillans_formula_K": 11, "superconducting_temperature_by_allen_and_dynes_formula_K": 11, "superconducting_gap_meV": 1.8, "gap_spread_percent": 21, "london_penetration_depth_nm": 40, "coherence_length_nm": 31, "sommerfeld_coefficient_with_phonon_enhancement_mJ_per_K2_per_mol_of_formula_units": 90, "states_of_both_spins_at_fermi_level_per_eV_per_atom": 1.18, "plasma_energy_eV": 7.1, "root_mean_square_fermi_speed_1e6_m_per_s": 0.53, "coupling_weighted_logarithmic_mean_phonon_energy_meV": 15, "coupling_weighted_root_mean_square_phonon_energy_meV": 18, "lambda_times_mean_square_phonon_energy_meV2": 330, "phonon_energy_below_which_half_of_lambda_lies_meV": 18, "highest_phonon_energy_meV": 28}, "ground_state": {"method": "r²SCAN", "program": "dft", "energy_above_hull_meV_per_atom": 3, "magnetic_order": "none"}, "notes_on_the_results": {"notes": ["The anisotropic transition temperature is from equations that let the gap vary over the Fermi surface, and follow the density of states away from the Fermi level. At a quarter of that temperature, the middle 90% of the states at the Fermi level have gaps of 1.52 to 1.88 meV, a spread of 21% of their mean.", "With an eighth of the points on the mesh for the Fermi surface, λ comes out 3% lower, and the transition 0.6 K lower. The density of states on the mesh for the Fermi surface is 4% above the converged one, so λ is probably about as much too high. The figure that is given for the states at the Fermi level is the converged one, and not the mesh's. There were 2 runs, in which the phonons' mesh, the k-points and the Fermi surface's mesh stood for supercells of the following widths. At 11, 34 and 91 Å, the softest phonons depended much on their interpolation, and λ was 1.02. The run at 13, 39 and 92 Å gave this result."]}, "run_times": {"this_property": ["r²SCAN single point, 2 runs (16 atoms): 9 s (32 k-points) and 20 s (500 k-points) on 4 vCPUs (Intel Xeon).", "r²SCAN relaxation (16 atoms, 128 k-points, 3 steps): 9 s on 16 vCPUs (Intel Xeon).", "r²SCAN DFPT electron–phonon coupling with its ground state, Boltzmann resistivity and Eliashberg equations, 2 runs (16 atoms): 15 min (6×6×6 k-mesh, 2×2×2 q-mesh, 14×14×14 fine k- and q-mesh) and 41 min (108 k-points, 4-point q-mesh, 2,048-point fine k- and q-mesh) on 60 vCPUs (Intel Xeon).", "Together these used 56 vCPU-hours."]}}